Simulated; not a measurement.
{"formula": "C30H24Cl2N8O2", "space_group": "P-1", "property": "Bader charges", "method": {"name": "r²SCAN+rVV10, with Bader's analysis of the density", "program": "our DFT code", "known_error": "In our tests on over 100 crystals, our DFT code's and VASP's mean charges of an element differed by 0.01 e in the median, and by about 0.3 e at most, in perchlorates, where our DFT code's match a calculation with all the electrons."}, "notes": ["Sites are numbered by element in the order of the structure's list, and are given only where an element's atoms differ by 0.05 e or more.", "A Bader charge is not an oxidation state: in a salt it's usually smaller, and in an alloy it also counts how the atoms share the space.", "Our own script averages the atoms' charges, and gives any maximum of the density on a bond between two like atoms of a non-metal or metalloid to those atoms.", "The remaining notes are on the crystal's structure and ground state.", "In a crystal of molecules, the gap in r²SCAN+rVV10 was typically 35 to 45% narrower than by G₀W₀ in our tests."], "values": {"mean_charges_e": {"C": 0.26, "H": 0.13, "O": -0.75, "N": -1.11, "Cl": -0.26}, "charges_of_unlike_sites_e": {"C1": 0.0, "C2": 0.96, "C3": 1.04, "C4": 0.04, "C5": 0.44, "C6": 0.75, "C7": 0.37, "C8": 0.02, "C9": 0.02, "C10": -0.02, "C11": -0.01, "C12": -0.04, "C13": 0.35, "C14": -0.06, "C15": -0.01, "H1": 0.16, "H2": 0.09, "H3": 0.08, "H4": 0.07, "H5": 0.1, "H6": 0.1, "H7": 0.08, "H8": 0.05, "H9": 0.11, "H10": 0.05, "H11": 0.08, "H12": 0.63, "N1": -1.33, "N2": -1.27, "N3": -1.31, "N4": -0.52}, "mean_basin_volumes_Å3": {"C": 10.0, "H": 6.0, "O": 15.3, "N": 16.0, "Cl": 31.9}}, "structure": {"cell": {"a": 5.81, "b": 7.243, "c": 16.604, "alpha": 86.05, "beta": 89.55, "gamma": 73.82}, "sites": [["C", "2i", 0.033, 0.0918, 0.155], ["C", "2i", 0.0375, 0.5956, 0.7805], ["C", "2i", 0.081, 0.0772, 0.6717], ["C", "2i", 0.093, 0.7913, 0.0946], ["C", "2i", 0.0815, 0.8395, 0.5999], ["C", "2i", 0.1183, 0.2189, 0.2049], ["C", "2i", 0.1433, 0.0362, 0.4067], ["C", "2i", 0.1412, 0.1544, 0.9352], ["C", "2i", 0.1829, 0.9096, 0.1396], ["C", "2i", 0.2011, 0.8503, 0.8755], ["C", "2i", 0.2866, 0.9734, 0.9198], ["C", "2i", 0.3176, 0.466, 0.4548], ["C", "2i", 0.3453, 0.7206, 0.3475], ["C", "2i", 0.3872, 0.3633, 0.5286], ["C", "2i", 0.4296, 0.6037, 0.4256], ["H", "2i", 0.1298, 0.1713, 0.712], ["H", "2i", 0.1529, 0.7043, 0.573], ["H", "2i", 0.2054, 0.2531, 0.969], ["H", "2i", 0.1767, 0.4389, 0.419], ["H", "2i", 0.303, 0.0409, 0.438], ["H", "2i", 0.288, 0.6342, 0.3047], ["H", "2i", 0.3176, 0.7102, 0.8632], ["H", "2i", 0.2978, 0.2573, 0.5514], ["H", "2i", 0.3653, 0.8624, 0.1627], ["H", "2i", 0.4701, 0.9277, 0.942], ["H", "2i", 0.4871, 0.7741, 0.3198], ["H", "2i", 0.4536, 0.7898, 0.6888], ["O", "2i", 0.3859, 0.2897, 0.2826], ["N", "2i", 0.1406, 0.8862, 0.3608], ["N", "2i", 0.1641, 0.4474, 0.7666], ["N", "2i", 0.2203, 0.9116, 0.6488], ["N", "2i", 0.329, 0.1599, 0.2388], ["Cl", "2i", 0.2808, 0.5679, 0.0735]], "relaxed_in": "r²SCAN+rVV10", "starting_structure": "a measured one from the Crystallography Open Database"}, "ground_state": {"method": "r²SCAN+rVV10", "program": "our DFT code", "energy_above_hull_meV_per_atom": 328, "magnetic_order": "none"}, "run_times": {"this_property": ["Our DFT code, r²SCAN+rVV10 single point with Bader charges (66 atoms, 60 k-points): 47 s on 16 vCPUs (Intel Xeon)."]}}